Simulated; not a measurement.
{"formula": "RbGa2P5O16", "space_group": "Pc", "property": "band gap under pressure", "method": {"name": "r²SCAN, from cells of slightly less and more volume with the shape and atoms relaxed, at 0 K", "program": "dft", "known_error": "In our tests of r²SCAN on nine mostly stiff crystals without moments, the gap's dE/d ln V was on average 1.0 eV from the measured one and its dE/dP 7 meV per GPa, though a soft crystal's error per GPa can be many times that."}, "notes": ["The remaining notes are on the crystal's structure and ground state.", "The gap in r²SCAN is typically 20 to 30% too narrow, by our tests."], "structure": {"cell": {"a": 7.41, "b": 9.221, "c": 10.209, "beta": 112.09}, "sites": [["Rb", "2a", 0.0032, 0.2033, 0.0069], ["Ga", "2a", 0.0625, 0.3687, 0.6021], ["Ga", "2a", 0.6218, 0.1384, 0.2094], ["P", "2a", 0.3755, 0.137, 0.6115], ["P", "2a", 0.4241, 0.2944, 0.8686], ["P", "2a", 0.477, 0.4565, 0.2284], ["P", "2a", 0.7136, 0.126, 0.5397], ["P", "2a", 0.8771, 0.4156, 0.2693], ["O", "2a", 0.1745, 0.1976, 0.5464], ["O", "2a", 0.2058, 0.2953, 0.8058], ["O", "2a", 0.3058, 0.4788, 0.6134], ["O", "2a", 0.3817, 0.024, 0.139], ["O", "2a", 0.4736, 0.2974, 0.2569], ["O", "2a", 0.4923, 0.177, 0.5169], ["O", "2a", 0.4995, 0.2156, 0.7582], ["O", "2a", 0.5075, 0.4554, 0.8715], ["O", "2a", 0.5255, 0.2295, 0.0093], ["O", "2a", 0.6657, 0.4941, 0.198], ["O", "2a", 0.701, 0.0626, 0.3997], ["O", "2a", 0.7662, 0.0116, 0.655], ["O", "2a", 0.8342, 0.2614, 0.586], ["O", "2a", 0.8476, 0.2537, 0.2507], ["O", "2a", 0.9531, 0.4637, 0.4218], ["O", "2a", 0.9924, 0.4659, 0.1841]], "relaxed_in": "r²SCAN", "starting_structure": "a measured one from the Crystallography Open Database"}, "values": {"gap_slope_with_pressure_meV_per_GPa": 90.0, "gap_slope_with_log_volume_eV": -4.84, "least_direct_gap_slope_with_log_volume_eV": -4.84, "hydrostatic_bulk_modulus_GPa": 53.8}, "ground_state": {"method": "r²SCAN", "program": "dft", "energy_above_hull_meV_per_atom": 0, "band_gap_eV": 5.51, "magnetic_order": "none"}, "notes_on_the_results": {"notes": ["With 2% less and more volume (steps of 0.02 in ln V), and the shape and atoms relaxed, the pressure changes by +1.11 and −1.04 GPa, which is a bulk modulus of 53.8 GPa. Each 1% of volume changes a by 0.35%, b by 0.31% and c by 0.24%, and the angles too.", "The r²SCAN gap changes by +93 meV when squeezed and by −100 meV when stretched, so dE/d ln V is −4.84 eV and dE/dP is 90.0 meV per GPa.", "The gap stays direct, so the least direct gap has nearly the same slope."]}, "run_times": {"this_property": ["r²SCAN relaxation in a fixed cell, 7 runs (48 atoms, 60 k-points): from 2.0 min (5 steps) to 4.4 min (7 steps) on 16 vCPUs (Intel Xeon), summing to 21 min.", "r²SCAN single point with band energies, 3 runs (48 atoms, 20 k-points, bands at 47 k-points): 79 to 96 s each on 16 vCPUs (Intel Xeon), summing to 4.4 min.", "Together these used 6.8 vCPU-hours."]}}